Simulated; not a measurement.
{"formula": "Rb3Sc3US8", "space_group": "R-3m", "property": "electric field gradients and quadrupole couplings", "method": {"name": "r²SCAN+rVV10", "program": "dft", "known_error": "In our tests on 74 crystals, none a known magnet or with a U, 83 quadrupole couplings lay typically 10% from the measured ones, but small ones can be far off, and in four salts with nearly degenerate d orbitals Fe's Mössbauer splittings were mostly 1.6 to 3 times too large."}, "notes": ["The gradients are for atoms at rest. Vzz is the tensor's principal value of largest size. A coupling is the size of eQVzz/h, for the isotope's tabulated quadrupole moment Q (Stone, IAEA, INDC(NDS)-0833, 2021). A site's number counts its element's sites in the structure's order.", "Spin–orbit coupling is left out, which can move the gradients at and beside U. In our tests it moved some heavy elements' by next to nothing, and Bi's in Bi₂Se₃ by over half.", "The remaining notes are on the crystal's structure and ground state.", "A partly filled 5f shell has several states in r²SCAN, and a calculation can end in one that is up to 0.1 eV per atom above the lowest, with another gap and another ranking of the magnetic orders.", "The ground state's moments on uranium are the spins alone, without the orbital moments that spin–orbit coupling brings. The real moments on uranium, and their order, may be quite different, or they may vanish.", "r²SCAN puts the filled 5f levels of uranium too high and the empty ones too low, so the real gap may be much wider than r²SCAN's.", "r²SCAN+rVV10 can choose the wrong magnetic order, or give one to a crystal that really has none."], "caution": "The crystal's structure or ground state is in some doubt; see the notes after the results.", "structure": {"cell": {"a": 7.686, "c": 22.988}, "sites": [["Rb", "9d", 0.5, 0, 0.5], ["Sc", "9e", 0.5, 0, 0], ["U", "3a", 0, 0, 0], ["S", "6c", 0, 0, 0.2726], ["S", "18h", 0.161, 0.839, 0.6046]], "relaxed_in": "r²SCAN+rVV10", "starting_structure": "a calculated one from the Alexandria database"}, "values": {"sites": {"Rb": {"Vzz_1e21_V_per_m2": -7.35, "asymmetry": 0.61, "isotope": "87Rb", "quadrupole_coupling_size_MHz": 23.7, "highest_NQR_line_MHz": 12.6}, "Sc": {"Vzz_1e21_V_per_m2": 0.62, "asymmetry": 0.61, "isotope": "45Sc", "quadrupole_coupling_size_MHz": 3.28, "highest_NQR_line_MHz": 0.675}, "U": {"Vzz_1e21_V_per_m2": null}, "S1": {"Vzz_1e21_V_per_m2": -0.61, "asymmetry": 0.17, "isotope": "33S", "quadrupole_coupling_size_MHz": 1.03, "highest_NQR_line_MHz": 0.518}, "S2": {"Vzz_1e21_V_per_m2": -1.87, "asymmetry": 0.3, "isotope": "33S", "quadrupole_coupling_size_MHz": 3.13, "highest_NQR_line_MHz": 1.59}}}, "ground_state": {"method": "r²SCAN+rVV10", "program": "dft", "energy_above_hull_meV_per_atom": 4, "magnetic_order": "antiferromagnetic"}, "notes_on_the_results": {"notes": ["In 10²¹ V/m², Vzz comes out as +13.1 (asymmetry 0.21) at U. That isn't given as a value, since the f shell may be partly filled, and this calculation can't be relied on for which of its orbitals are filled.", "The gradients are those of the magnetic state, whose order, uneven filling of the orbitals or slight distortion can give a site a gradient or an asymmetry that the structure's symmetry forbids. Where it makes a site's atoms differ, the largest is given. Vzz runs from +0.56 to +0.62 at Sc and from −1.87 to −1.78 at S2. An NQR line leaves out the hyperfine field of that order, which would split it.", "The remaining notes are on the crystal's structure and ground state.", "A distortion to a lower symmetry strains the crystal by up to 0.3%, which is averaged out in the structure that is given."]}, "run_times": {"this_property": ["r²SCAN+rVV10 single point with electric field gradients, with its SCF unconverged (30 atoms, 75 k-points, spin-polarised): 11 min on 16 vCPUs (Intel Xeon).", "r²SCAN+rVV10 single point with electric field gradients (30 atoms, 75 k-points, spin-polarised): 26 min on 32 vCPUs (Intel Xeon).", "Together these used 17 vCPU-hours."]}}